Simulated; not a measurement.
{"formula": "ZrSnS2", "space_group": "P6_3/mmc", "property": "Bader charges", "method": {"name": "r²SCAN, with Bader's analysis of the density", "program": "our DFT code", "known_error": "In our tests on over 100 crystals, our DFT code's and VASP's mean charges of an element differed by 0.01 e in the median, and by about 0.3 e at most, in perchlorates, where our DFT code's match a calculation with all the electrons."}, "notes": ["A Bader charge is not an oxidation state: in a salt it's usually smaller, and in an alloy it also counts how the atoms share the space.", "Our own script averages the atoms' charges, and gives any maximum of the density on a bond between two like atoms of a non-metal or metalloid to those atoms.", "Electrons between the atoms, as in an electride, count as an atom's unless the density has a maximum there.", "The values leave out spin–orbit coupling.", "The remaining notes are on the crystal's structure and ground state.", "r²SCAN can give a metal moments that are too large, or that the real one lacks, and can choose the wrong order."], "caution": "The crystal's structure or ground state is in some doubt; see the notes after the results.", "structure": {"cell": {"a": 3.529, "c": 17.553}, "sites": [["Zr", "2c", "1/3", "2/3", 0.25], ["Sn", "2a", 0, 0, 0], ["S", "4e", 0, 0, 0.1597]], "relaxed_in": "r²SCAN", "starting_structure": "a calculated one from the Alexandria database"}, "values": {"mean_charges_e": {"Zr": 1.89, "Sn": 0.45, "S": -1.17}, "mean_basin_volumes_Å3": {"Zr": 13.5, "Sn": 30.5, "S": 25.3}}, "ground_state": {"method": "r²SCAN", "program": "our DFT code", "energy_above_hull_meV_per_atom": 132, "magnetic_order": "ferromagnetic", "kind_of_order_is_decided_in_this_method": false}, "notes_on_the_results": {"notes": ["The remaining notes are on the crystal's structure and ground state.", "The magnetic order is undecided, since the lowest states are too close to rank with confidence."]}, "run_times": {"this_property": ["Our DFT code, r²SCAN single point with Bader charges (8 atoms, 784 k-points, spin-polarised): 67 s on 4 vCPUs (Intel Xeon)."]}}